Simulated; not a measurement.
{"formula": "ZnS", "space_group": "F-43m", "property": "a dopant's or impurity's charge states, levels and formation energy", "of": {"defect": "interstitial Ti"}, "series": ["Guests between the atoms in ZnS (F-43m)", "Ti between the atoms in different crystals"], "results": {"r²SCAN": {"method": {"name": "r²SCAN supercell at one k-point, searched from several starting structures in PBEsol, corrected for its size, and set against HSE06's band edges, with the energies of the states that are stable or nearly so from a larger supercell of 128 atoms", "program": "VASP 6.6.1 for the supercells and the alignment of the band edges, and our DFT code for the host's permittivities, gap in HSE06 and competing phases, with our own scripts for the search, the relaxations and the size correction", "known_error": "As it's run here, against 10 measured levels of interstitials (all in Si or Ge), this method was 0.08 eV off on average, or 7% of the gap (18% at worst), where guessing mid-gap is 27% off. Any that it didn't find in the gap (2) count as at its edge. That passed our mark. The tests of the method as it's run here weren't blind: the calculation, and our rules for which values count, were refined after results on those cases had been seen, though nothing was fitted to them. Formation energies were checked only for 8 interstitial 3d metals in Si, and were 0.43 eV (16%) from measured ones on average, and mostly too low.", "formation_energies": "They are VASP's, all lowered by 0.10 eV, which is our DFT code's difference from it on single points at a charge of +2, each with its own elements. That is because VASP's PAW files here are lighter."}, "values": {"host_band_gap_in_HSE06_eV": 3.38, "stable_charges": [4, 3, 2, 1, 0], "transition_levels": [{"charges": "+4/+3", "above_valence_band_eV": 0.36, "below_conduction_band_eV": 3.02}, {"charges": "+3/+2", "above_valence_band_eV": 0.65, "below_conduction_band_eV": 2.73}, {"charges": "+2/+1", "above_valence_band_eV": 1.78, "below_conduction_band_eV": 1.59}, {"charges": "+1/0", "above_valence_band_eV": 3.25, "below_conduction_band_eV": 0.13}], "formation_energy_with_fermi_level_at_valence_band_top_eV": {"+4": -1.42, "+3": -1.06, "+2": -0.42, "+1": 1.36, "0": 4.61}, "formation_energy_with_fermi_level_in_mid_gap_eV": 2.96, "growth_for_these_energies": {"favours_the_defect": "most", "chemical_potentials_from_elements_at_0_K_eV": {"Ti": -1.35}, "in_equilibrium_with": ["elemental Zn", "solid TiS from the Materials Project"]}, "unpaired_electrons": {"+4": 0, "+3": 1, "+2": 2, "+1": 3, "0": 2}, "capture_of_a_carrier": {"charge_before": 1, "captures": "hole", "zero_phonon_line_eV": 1.78, "relaxation_energy_eV": 0.31, "mean_phonon_energy_meV": 35, "huang_rhys_factor": 8.9, "classical_barrier_to_nonradiative_capture_eV": 1.74, "emission_peak_if_radiative_eV": 1.47, "emission_width_at_300_K_eV": 0.32}, "further_charges_may_be_stable": true}, "bader_charges": {"method": "Bader's partition of r²SCAN's density in our DFT code, on VASP's structures and spins, in units of e. They are usually much smaller than formal charges.", "by_the_cell's_charge": {"+4": {"guest": 1.77, "nearest_neighbours": [{"element": "S", "count": 4, "mean_charge": -0.92, "in_the_perfect_crystal": -0.97}]}, "+3": {"guest": 1.6, "nearest_neighbours": [{"element": "S", "count": 4, "mean_charge": -1.0, "in_the_perfect_crystal": -0.97}]}, "+2": {"guest": 1.4, "nearest_neighbours": [{"element": "Zn", "count": 4, "mean_charge": 0.91, "in_the_perfect_crystal": 0.97}, {"element": "S", "count": 6, "mean_charge": -1.01, "in_the_perfect_crystal": -0.97}]}, "+1": {"guest": 1.13, "nearest_neighbours": [{"element": "Zn", "count": 4, "mean_charge": 0.88, "in_the_perfect_crystal": 0.97}, {"element": "S", "count": 6, "mean_charge": -1.02, "in_the_perfect_crystal": -0.97}]}, "0": {"guest": 1.34, "nearest_neighbours": [{"element": "Zn", "count": 1, "mean_charge": 0.13, "in_the_perfect_crystal": 0.97}, {"element": "S", "count": 4, "mean_charge": -1.06, "in_the_perfect_crystal": -0.97}]}}}, "second_code": {"method": "Our DFT code repeated the stable states in r²SCAN as single points on VASP's structures and spins, with its own PAW files and its own energies of the elements. It then searched each for a lower electronic state, with the spin free and the atoms held. The structures, the band edges, any change in a larger supercell and any hydrogen-like estimate are taken from the first calculation, so those aren't checked.", "levels_above_valence_band": {"(+4/+3)": {"VASP_eV": 0.36, "dft_eV": 0.36, "difference_as_percent_of_the_gap": -0.1}, "(+3/+2)": {"VASP_eV": 0.65, "dft_eV": 0.65, "difference_as_percent_of_the_gap": 0.1}, "(+2/+1)": {"VASP_eV": 1.78, "dft_eV": 1.82, "difference_as_percent_of_the_gap": 1.0}, "(+1/0)": {"VASP_eV": 3.25, "dft_eV": 3.25, "difference_as_percent_of_the_gap": 0.1}}, "formation_energy_from_the_elements_in_mid_gap": {"VASP_eV": 1.71, "dft_eV": 1.61, "difference_as_percent": -6.0}, "search_by_charge": {"+4": "It found no state more than 0.05 eV lower.", "+3": "It found no state more than 0.05 eV lower.", "+2": "It found no state more than 0.05 eV lower.", "+1": "It found no state more than 0.05 eV lower.", "0": "It found no state more than 0.05 eV lower."}}, "g0w0": {"method": "Our DFT code ran G₀W₀ from r²SCAN, without spin–orbit coupling, on the host's own cell, with a k-mesh of 4×4×4, and on the defect's closed shells, with the supercell's 54 sites and one k-point. A closed shell's quasiparticle gives the level with the atoms held, and our own code corrects that for the cell's size, taking its charge as a point. VASP's energy of the relaxation that follows is added where an electron leaves, and subtracted where one arrives. A level that takes several electrons at once is the mean of its steps. These levels weren't converged in the cell's size or checked against measurements, and a d or f level can depend strongly on the functional from which G₀W₀ starts.", "host's_gap_eV": 3.76, "levels": {"(+4/+3)": {"r²SCAN's_level_as_percent_of_HSE06's_gap": 11, "G₀W₀'s_level_above_its_valence_band_eV": 0.61, "as_percent_of_its_gap": 16, "steps": [{"from_charge": 4, "to_charge": 3, "G₀W₀'s_level_with_the_atoms_held_eV": 0.84, "r²SCAN's_relaxation_energy_eV": 0.39, "change_in_a_larger_supercell_eV": 0.15}]}}}}, "HSE06": {"method": {"name": "HSE06 supercell at one k-point, with the atoms relaxed from where r²SCAN left them after a search in PBEsol, and corrected for its size, with r²SCAN's changes of energy in a larger supercell of 128 atoms", "program": "Our DFT code, after the semilocal runs in VASP 6.6.1, with our own scripts for the search, the relaxations and the size correction", "known_error": "As it's run here, against 9 measured levels of interstitials (all in Si or Ge), this method was 0.13 eV off on average, or 12% of the gap (28% at worst), where guessing mid-gap is 26% off. Any that it didn't find in the gap (2) count as at its edge. That missed our pass mark, since it lacked over a fifth of the levels. It gave no value for 1 more. The tests of the method as it's run here weren't blind: the calculation, and our rules for which values count, were refined after results on those cases had been seen, though nothing was fitted to them."}, "values": {"host_band_gap_eV": 3.38, "stable_charges": [4, 3, 2, 1, 0], "further_charges_may_be_stable": true, "transition_levels": [{"charges": "+4/+3", "above_valence_band_eV": 0.06, "below_conduction_band_eV": 3.32}, {"charges": "+3/+2", "above_valence_band_eV": 0.49, "below_conduction_band_eV": 2.89}, {"charges": "+2/+1", "above_valence_band_eV": 1.96, "below_conduction_band_eV": 1.41}, {"charges": "+1/0", "above_valence_band_eV": null, "below_conduction_band_eV": null}], "capture_of_a_carrier": {"charge_before": 1, "captures": "hole", "zero_phonon_line_eV": 1.96, "relaxation_energy_eV": 0.31, "mean_phonon_energy_meV": 35, "huang_rhys_factor": 8.9, "classical_barrier_to_nonradiative_capture_eV": 2.17, "emission_peak_if_radiative_eV": 1.65, "emission_width_at_300_K_eV": 0.32}}}, "DD-RSH-CAM": {"method": {"name": "DD-RSH-CAM supercell at one k-point, with the atoms relaxed from where r²SCAN left them after a search in PBEsol, and corrected for its size, with r²SCAN's changes of energy in a larger supercell of 128 atoms", "program": "Our DFT code, after the semilocal runs in VASP 6.6.1, with our own scripts for the search, the relaxations and the size correction", "known_error": "As it's run here, against 9 measured levels of interstitials (all in Si or Ge), this method was 0.23 eV off on average, or 20% of the gap (54% at worst), and mostly too high, where guessing mid-gap is 26% off. Any that it didn't find in the gap (2) count as at its edge. That missed our pass mark, since it lacked over a fifth of the levels. It gave no value for 1 more. The tests of the method as it's run here weren't blind: the calculation, and our rules for which values count, were refined after results on those cases had been seen, though nothing was fitted to them."}, "values": {"host_band_gap_eV": 4.09, "stable_charges": [4, 3, 2, 1, 0], "transition_levels": [{"charges": "+4/+3", "above_valence_band_eV": 0.13, "below_conduction_band_eV": 3.97}, {"charges": "+3/+2", "above_valence_band_eV": 0.69, "below_conduction_band_eV": 3.4}, {"charges": "+2/+1", "above_valence_band_eV": 2.6, "below_conduction_band_eV": 1.5}, {"charges": "+1/0", "above_valence_band_eV": 3.94, "below_conduction_band_eV": 0.16}], "capture_of_a_carrier": {"charge_before": 1, "captures": "hole", "zero_phonon_line_eV": 2.6, "relaxation_energy_eV": 0.33, "mean_phonon_energy_meV": 36, "huang_rhys_factor": 9.2, "classical_barrier_to_nonradiative_capture_eV": 3.92, "emission_peak_if_radiative_eV": 2.27, "emission_width_at_300_K_eV": 0.33}}}}, "agreement": "The functionals r²SCAN, HSE06 and DD-RSH-CAM agree that this defect can turn positive (a donor level), and that it is stable at a charge of +4, +3, +2, +1 and 0. A level counts here however deep it is, and needn't dope the crystal. Further charges may be stable in r²SCAN and HSE06. Of the levels that can be compared, (+2/+1) differs most: r²SCAN, HSE06 and DD-RSH-CAM put it 53%, 58% and 64% of the way up their gaps, and differ by 11% of the gap. Levels that aren't settled in HSE06 are left out of this comparison, and may differ more. These results aren't independent: the hybrids start from r²SCAN's structures and spins, or from each other's, and try no other charge, and r²SCAN takes HSE06's band edges.", "formation_energy_from_the_elements_in_mid_gap": {"about": "The guest comes from its element at 0 K, and any atom that it replaces returns to its own, so no compound limits their chemical potentials. The Fermi level is in the middle of HSE06's gap, and each method has its own lowest charge there. The elements have r²SCAN's structures and magnetic orders in each method, but for weak moments and moves worth under 0.05 eV, and any change that r²SCAN found in a larger supercell is added in each. Unless it's noted otherwise, the r²SCAN and rev-vdW-DF2 values are VASP's, shifted by our DFT code's difference from it on single points in r²SCAN. The HSE06 value comes from the same code and supercells as its levels, with no dispersion forces. The rev-vdW-DF2 value comes from single points in VASP on r²SCAN's structures and spins, at each charge within 0.5 eV of the lowest in r²SCAN. HSE06's and rev-vdW-DF2's formation energies haven't been checked against measurements. HSE06's value rests on elemental Ti, and a hybrid is poorly suited to a metal with partly filled d bands.", "r²SCAN": {"program": "VASP, shifted towards our DFT code", "charge": 2, "energy_eV": 1.61}, "HSE06": {"program": "our DFT code", "charge": 2, "energy_eV": 1.28, "by_charge_with_fermi_level_at_valence_band_top_eV": {"+4": -2.65, "+3": -2.59, "+2": -2.1, "+1": -0.13}}, "rev-vdW-DF2": {"program": "VASP, shifted towards our DFT code", "charge": 2, "energy_eV": 1.97}, "agreement": {"on_the_sign": "they agree", "spread_eV": 0.69, "spread_as_percent_of_the_mean_size": 43}}, "explaining_quantities": {"about": "These are for the first supercell, and the charges that came out stable, except those whose energy is only an estimate. Each functional relaxes from the last one's structure, and stops once it's predicted to gain under 8 meV more (16 in r²SCAN, after its first step), so distances may be a few hundredths of an Å off its own minimum, or still the last one's. One k-point can split bonds that should be equal, by as much as 6% for a soft centre in a narrow gap, and so a splitting of that size doesn't show a real distortion. A guest's move off its site may be false too. Orbitals are Kohn–Sham ones at the supercell's one k-point, which misses the band edges, and count from that functional's own valence-band top with no correction for the cell's charge, so they aren't transition levels. The nearest atoms needn't all be bonded.", "host_band_edges_on_r²SCAN's_structure_with_the_mean_potentials_aligned": {"r²SCAN": {"valence_band_top_eV": 0.0, "conduction_band_bottom_eV": 2.7}, "HSE06": {"valence_band_top_eV": -0.45, "conduction_band_bottom_eV": 2.92}}, "host_static_permittivity_in_r²SCAN_principal_values": [8.5, 8.5, 8.5], "r²SCAN": {"moments_and_shares": "within VASP's atomic spheres", "by_charge": {"+4": {"nearest_atoms_Å": {"S": [2.25, 2.26, 2.26, 2.26]}, "largest_move_of_a_host_atom_Å": 0.3, "the_cell's_moment_μB": 0, "highest_filled_orbital": {"eV": -0.26, "percent_on_the_guest": 1}, "lowest_empty_orbital": {"eV": 1.23, "percent_on_the_guest": 82}}, "+3": {"nearest_atoms_Å": {"S": [2.32, 2.32, 2.33, 2.34]}, "largest_move_of_a_host_atom_Å": 0.29, "the_cell's_moment_μB": 1, "moment_on_the_guest_μB": 0.83, "highest_filled_orbital": {"eV": 0.99, "percent_on_the_guest": 80}, "lowest_empty_orbital": {"eV": 1.48, "percent_on_the_guest": 82}}, "+2": {"nearest_atoms_Å": {"Zn": [2.6, 2.6, 2.64, 2.64], "S": [2.61, 2.65, 2.65, 2.66, 2.66, 2.67]}, "largest_move_of_a_host_atom_Å": 0.32, "the_cell's_moment_μB": 2, "moment_on_the_guest_μB": 1.51, "highest_filled_orbital": {"eV": 1.01, "percent_on_the_guest": 80}, "lowest_empty_orbital": {"eV": 1.8, "percent_on_the_guest": 81}}, "+1": {"nearest_atoms_Å": {"Zn": [2.57, 2.57, 2.58, 2.58], "S": [2.68, 2.69, 2.69, 2.7, 2.69, 2.7]}, "largest_move_of_a_host_atom_Å": 0.25, "the_cell's_moment_μB": 3, "moment_on_the_guest_μB": 1.96, "highest_filled_orbital": {"eV": 1.99, "percent_on_the_guest": 77}, "lowest_empty_orbital": {"eV": 3.49, "percent_on_the_guest": 3}}, "0": {"nearest_atoms_Å": {"S": [2.48, 2.49, 2.49, 2.49], "Zn": [2.49]}, "largest_move_of_a_host_atom_Å": 2.63, "the_cell's_moment_μB": 2, "moment_on_the_guest_μB": 1.54, "highest_filled_orbital": {"eV": 2.39, "percent_on_the_guest": 87}, "lowest_empty_orbital": {"eV": 3.6, "percent_on_the_guest": 48}}}}, "HSE06": {"moments_and_shares": "Hirshfeld's and Voronoi's, in our DFT code", "by_charge": {"+4": {"nearest_atoms_Å": {"S": [2.24, 2.25, 2.25, 2.25]}, "largest_move_of_a_host_atom_Å": 0.3, "the_cell's_moment_μB": 0, "highest_filled_orbital": {"eV": -0.3, "percent_on_the_guest": 1}, "lowest_empty_orbital": {"eV": 2.09, "percent_on_the_guest": 66}}, "+3": {"nearest_atoms_Å": {"S": [2.31, 2.31, 2.32, 2.33]}, "largest_move_of_a_host_atom_Å": 0.27, "the_cell's_moment_μB": 1, "moment_on_the_guest_μB": 0.81, "highest_filled_orbital": {"eV": 0.42, "percent_on_the_guest": 60}, "lowest_empty_orbital": {"eV": 2.52, "percent_on_the_guest": 65}}, "+2": {"nearest_atoms_Å": {"S": [2.59, 2.62, 2.63, 2.65, 2.65, 2.65], "Zn": [2.62, 2.62, 2.63, 2.67]}, "largest_move_of_a_host_atom_Å": 0.34, "the_cell's_moment_μB": 2, "moment_on_the_guest_μB": 1.54, "highest_filled_orbital": {"eV": 0.75, "percent_on_the_guest": 67}, "lowest_empty_orbital": {"eV": 3.04, "percent_on_the_guest": 61}}, "+1": {"nearest_atoms_Å": {"Zn": [2.58, 2.58, 2.59, 2.59], "S": [2.67, 2.67, 2.67, 2.67, 2.67, 2.68]}, "largest_move_of_a_host_atom_Å": 0.25, "the_cell's_moment_μB": 3, "moment_on_the_guest_μB": 2.02, "highest_filled_orbital": {"eV": 2.03, "percent_on_the_guest": 64}, "lowest_empty_orbital": {"eV": 4.22, "percent_on_the_guest": 2}}}}, "DD-RSH-CAM": {"moments_and_shares": "Hirshfeld's and Voronoi's, in our DFT code", "by_charge": {"+4": {"nearest_atoms_Å": {"S": [2.24, 2.24, 2.24, 2.24]}, "largest_move_of_a_host_atom_Å": 0.31, "the_cell's_moment_μB": 0, "highest_filled_orbital": {"eV": -0.31, "percent_on_the_guest": 0}, "lowest_empty_orbital": {"eV": 2.89, "percent_on_the_guest": 63}}, "+3": {"nearest_atoms_Å": {"S": [2.31, 2.31, 2.32, 2.32]}, "largest_move_of_a_host_atom_Å": 0.27, "the_cell's_moment_μB": 1, "moment_on_the_guest_μB": 0.84, "highest_filled_orbital": {"eV": -0.15, "percent_on_the_guest": 41}, "lowest_empty_orbital": {"eV": 3.36, "percent_on_the_guest": 61}}, "+2": {"nearest_atoms_Å": {"S": [2.6, 2.61, 2.62, 2.64, 2.64, 2.64], "Zn": [2.63, 2.63, 2.63, 2.67]}, "largest_move_of_a_host_atom_Å": 0.34, "the_cell's_moment_μB": 2, "moment_on_the_guest_μB": 1.6, "highest_filled_orbital": {"eV": 0.4, "percent_on_the_guest": 64}, "lowest_empty_orbital": {"eV": 4.14, "percent_on_the_guest": 53}}, "+1": {"nearest_atoms_Å": {"Zn": [2.58, 2.58, 2.59, 2.59], "S": [2.66, 2.66, 2.66, 2.66, 2.66, 2.67]}, "largest_move_of_a_host_atom_Å": 0.26, "the_cell's_moment_μB": 3, "moment_on_the_guest_μB": 2.08, "highest_filled_orbital": {"eV": 2.07, "percent_on_the_guest": 65}, "lowest_empty_orbital": {"eV": 4.96, "percent_on_the_guest": 1}}, "0": {"nearest_atoms_Å": {"S": [2.45, 2.46, 2.47, 2.49], "Zn": [2.53]}, "largest_move_of_a_host_atom_Å": 2.63, "the_cell's_moment_μB": 2, "moment_on_the_guest_μB": 1.69, "highest_filled_orbital": {"eV": 2.61, "percent_on_the_guest": 9}, "lowest_empty_orbital": {"eV": 5.11, "percent_on_the_guest": 3}}}}}, "structure": {"host": {"relaxed_in": "r²SCAN", "relaxed_by": "our DFT code", "cell": {"a": 5.39}, "sites": [["Zn", "4a", 0, 0, 0], ["S", "4c", 0.25, 0.25, 0.25]], "starting_structure": "a measured one from the Crystallography Open Database"}, "defect_in_r²SCAN": {"supercell_vectors_Å": [[-8.085, 0.0, 8.085], [0.0, 8.085, 8.085], [-8.085, 8.085, 0.0]], "the_16_nearest_atoms_from_the_guest_by_charge_Å": {"+4": [["S", -1.3, -1.3, -1.3], ["S", -1.31, 1.3, 1.3], ["S", 1.3, -1.32, 1.3], ["S", 1.3, 1.3, -1.31], ["Zn", -0.01, -2.98, -0.01], ["Zn", 2.98, 0.02, -0.01], ["Zn", -0.01, 0.02, 2.98], ["Zn", 0.0, 0.01, -2.99], ["Zn", 0.0, 3.0, 0.0], ["Zn", -3.0, 0.01, 0.0], ["S", 4.07, -1.38, -1.37], ["S", 1.38, -4.07, -1.38], ["S", -1.38, -4.07, 1.38], ["S", 1.38, -1.38, -4.07], ["S", -1.37, -1.38, 4.07], ["S", -4.07, -1.38, 1.38]], "+3": [["S", -1.33, 1.36, 1.33], ["S", 1.34, 1.36, -1.33], ["S", -1.33, -1.38, -1.33], ["S", 1.34, -1.38, 1.33], ["Zn", 0.0, 0.01, 2.92], ["Zn", 0.01, 0.01, -2.92], ["Zn", 2.93, 0.0, 0.0], ["Zn", -2.93, 0.01, 0.0], ["Zn", 0.0, -2.96, 0.0], ["Zn", 0.0, 2.98, 0.0], ["S", 1.37, -1.38, -4.06], ["S", -1.37, -1.37, 4.06], ["S", -1.38, 1.37, -4.06], ["S", -4.06, -1.38, 1.38], ["S", 4.06, -1.38, -1.37], ["S", -4.07, 1.37, -1.38]], "+2": [["Zn", -1.5, 1.51, -1.5], ["Zn", 1.51, 1.51, 1.49], ["S", 0.0, -2.61, 0.0], ["Zn", 1.55, -1.48, -1.54], ["Zn", -1.54, -1.49, 1.54], ["S", -0.01, -0.02, 2.65], ["S", -2.65, -0.02, 0.02], ["S", 0.02, -0.02, -2.66], ["S", 0.0, 2.66, 0.0], ["S", 2.67, -0.02, -0.01], ["Zn", -1.37, -4.03, -1.37], ["Zn", 1.37, -4.03, 1.37], ["Zn", 1.37, -1.36, 4.05], ["Zn", -1.38, 1.37, 4.05], ["Zn", -4.05, -1.36, -1.37], ["Zn", -1.37, -1.36, -4.06]], "+1": [["Zn", -1.48, 1.48, -1.48], ["Zn", 1.49, 1.48, 1.49], ["Zn", -1.49, -1.49, 1.49], ["Zn", 1.49, -1.49, -1.49], ["S", 0.0, 2.68, 0.0], ["S", -2.69, -0.01, 0.01], ["S", 0.01, -0.02, -2.69], ["S", -0.01, -0.01, 2.7], ["S", 2.69, -0.01, -0.01], ["S", 0.0, -2.7, 0.0], ["Zn", 1.36, 4.04, -1.36], ["Zn", 4.04, 1.36, -1.37], ["Zn", -1.36, 4.04, 1.36], ["Zn", 1.37, 1.35, -4.04], ["Zn", -4.04, 1.35, 1.37], ["Zn", -1.37, 1.35, 4.05]], "0": [["S", 1.65, 1.32, 1.29], ["S", 1.39, -1.47, -1.44], ["S", -1.31, 1.33, -1.64], ["Zn", -1.57, 1.31, 1.41], ["S", -1.38, -1.56, 1.37], ["Zn", 0.18, 2.61, 2.53], ["Zn", -2.58, 2.75, -0.32], ["Zn", 2.7, -0.07, -2.74], ["Zn", -2.64, -2.81, -0.09], ["Zn", 0.07, -2.82, 2.63], ["Zn", 2.83, -0.1, 2.63], ["Zn", 2.73, -2.76, -0.07], ["Zn", -2.64, -0.09, -2.85], ["Zn", 2.84, 2.66, -0.13], ["Zn", 0.11, 2.65, -2.86], ["Zn", 0.04, -2.78, -2.79]]}}}, "notes": {"on all the methods": ["Charges from +4 to −4 were calculated, in a supercell of 54 atoms whose images lie 11.4 Å apart. There, at one mean-value k-point, away from Γ, VASP relaxed 180 defect structures with PBEsol, and then, with r²SCAN, the best at each charge that the defect held. A relaxation stops, often at its first step in the second functional, once it is predicted to gain under 4 meV more in the first or 8 meV in the second (16 after its first step), and that gain is counted. One that runs out of steps may have up to 50 meV left. The size correction (after Kumagai and Oba) uses a static permittivity of 8.5. Of the structures in PBEsol, 120 began from random places, at charges of +4, +3, +2, +1 and 0. An earlier best structure at each such charge was also relaxed further in PBEsol, towards a tolerance of 0.2 meV. Where PBEsol left other forms near the best there, the lowest few were relaxed in r²SCAN too. Last, 13 in PBEsol began from the best structure of a nearby charge. That stage, with its finds carried to nearby charges, lowered the first supercell's own state by 0.37 eV at 0.", "Only its likeliest places and some random ones were calculated, so a lower one may have been missed.", "A guest that takes a host atom's site, and leaves that atom between the others, can count as this defect too, but the search often misses such forms. The values aren't compared with those of the two as separate defects, which may cost less.", "Only the nearest neighbours are listed, so longer bonds may be left out.", "Every value leaves out spin–orbit coupling, which in r²SCAN narrows the host's gap by 0.02 eV (1%).", "The host was relaxed with its symmetry kept. On a coarser k-mesh that both codes took, VASP's gap with the supercell's PAW files differs from our DFT code's in HSE06 by −0.023 eV (−0.7%), and in DD-RSH-CAM by −0.018 eV (−0.4%).", "DD-RSH-CAM's share of exact exchange comes from the electronic permittivity in r²SCAN, and wasn't made self-consistent. Fitted to the screening in the random-phase approximation on r²SCAN's bands, its inverse range is 1.30 Å⁻¹.", "The search can still miss a lower structure. In 91 settled defects of a random sample, twelve further random starting structures at each charge that they held lowered the least energy at some Fermi level by over 0.1 eV in 11, in r²SCAN's first supercell. The median of those falls was 0.4 eV (17% of the gap), and the largest 1.9 eV. Counting unstable charges too, 27 of 424 states fell by over 0.1 eV. This record's search had one more round than was tested there, and how often that still misses a structure wasn't measured.", "At a charge of 0, the search's last stage replaced its earlier state, for a gain of under 0.5 eV. That earlier state could still be the lower in a larger supercell or a hybrid.", "To scale any error here, 0.1 eV is 3% of this crystal's gap in HSE06. The tests and other runs of ours that the methods' notes cite mostly used earlier builds of the programs."], "on r²SCAN": ["At a charge of −4, HSE06's search found another spin lower, by up to 0.37 eV. That may not have been run or counted in r²SCAN, so its energy there may be too high, and a level wrong or missing.", "Aligned by the mean electrostatic potential, HSE06's valence-band top lies 0.45 eV below r²SCAN's, and its conduction-band bottom 0.22 eV above r²SCAN's, whose gap is 2.70 eV with the supercell's settings. Unless it is said below, a deep level stays put while those edges move, so its depth changes by that edge's shift.", "With r²SCAN, VASP also relaxed the states that are stable or nearly so in a larger supercell, of 128 atoms whose images lie 15.2 Å apart, and corrected them likewise. That changed their energies by −0.26 eV at +4, −0.11 eV at +3, −0.07 eV at +2, −0.03 eV at +1 and −0.07 eV at 0. The results include those changes, while the structures and the relaxation that follows a capture are the first cell's. Any other charge takes the change of the nearest one that was repeated. Counting from the valence-band top, the first cell alone gave (+4/+3) at 0.21 eV; (+3/+2) at 0.61 eV; (+2/+1) at 1.74 eV; (+1/0) at 3.29 eV. A still larger cell might move (+4/+3) by up to as much again, either way.", "At a charge of +4, it has 4 S at 2.26 Å. At a charge of +3, with one unpaired electron and 94% of the atoms' spin on one Ti, it has 4 S at 2.33 Å. At a charge of +2, with two unpaired electrons and 89% of the atoms' spin on one Ti, it has 4 Zn at 2.60 to 2.64 Å and 6 S at 2.61 to 2.67 Å. At a charge of +1, with three unpaired electrons and 83% of the atoms' spin on one Ti, it has 4 Zn at 2.58 Å and 6 S at 2.69 Å. At a charge of 0, with two unpaired electrons and 89% of the atoms' spin on one Ti, it has 4 S at 2.49 Å and 1 Zn at 2.49 Å, and one Zn atom has moved 2.6 Å away from it.", "From its element at 0 K, whatever else that would form, it costs 1.35 eV less.", "At a charge of +1 the defect can capture a hole from the valence-band top, which frees 1.78 eV. The atoms then move, by 1.3 amu^½ Å in mass-weighted distance, and give 0.31 eV to phonons, so the emission peaks at 1.47 eV. Of that relaxation, 0.14 eV is the correction for the cell's size, mostly for the ions' polarisation beyond it. The motion and its forces are only those within the cell. By the forces that set off that motion, the phonons' mean energy is 35 meV, and so the Huang–Rhys factor is 8.9. That makes the band 0.25 eV wide at half its height in the cold, and 0.32 eV at 300 K. The two states' parabolas cross 1.7 eV up, which is the classical barrier to capture without light. Any error in HSE06's gap passes into these energies. Stiff modes rule the phonons' mean energy, so the Huang–Rhys factor is a lower bound. This isn't the light of a transition within Ti's own d or f shells, which wasn't calculated. In our tests of an earlier version of this method in GaN, emission peaks were 0.15 to 0.9 eV too low, or 4 to 26% of its gap.", "Where Ti has a partly filled d or f shell, its levels are less sure, since r²SCAN misplaces such a shell.", "With the Fermi level at the valence-band top, the formation energy is 9.00 eV at a charge of −1, 13.16 eV at −2, 17.39 eV at −3 and 23.22 eV at −4. By these runs those charges are never stable, and in a larger cell the defect may not keep them.", "With the Fermi level less than 0.36 eV above the valence-band top its energy is below zero, so it would form until it had pushed the Fermi level back.", "The size correction reaches 3.9 eV in the first supercell, so the energy at a charge of +4 and +3 is less sure. The level (+4/+3) lies inside r²SCAN's own valence band, and would leave the gap if it moved with that edge to HSE06's. HSE06 often makes so wide a gap too narrow, by a few tenths of an eV or, in the widest, by over 2 eV, so levels may lie further from one edge or both than is given, and one just inside the true gap may be missed. The edges' error also passes into the formation energies of charged states, and of those with a shallow or localised carrier.", "The chemical potentials rest on energies at 0 K in r²SCAN, by our DFT code, of the elements, the host and any competing phases, each relaxed within its symmetry and searched for lower magnetic states in small cells. Those phases were picked from lists of known and predicted crystals by earlier calculations and learned potentials' estimates, so one may have been missed. Unmeasured cells that seem to be only the host with a little of the guest weren't counted.", "At a charge of 0 it has in effect taken one Zn's site in the first supercell, so the atom without a site is the host's."], "on HSE06": ["Our DFT code then relaxed the perfect cell and nine of the defect's structures in HSE06, on the same lattice. The perfect cell's atoms hardly moved. The valence-band top is the perfect cell's highest level, moved by HSE06's step from its k-point to the true top, and the gap of 3.4 eV is HSE06's by our DFT code.", "At each structure's end our DFT code searched for a lower electronic state, with the net spin free. The atoms were held in that search, so it can miss a state that is lower only once they have moved. At a charge of −4 the state that counts is that search's, with two unpaired electrons, and lies 0.37 eV below the state with no net spin from which the search began, which is part of its gain on relaxing.", "With r²SCAN, VASP also relaxed the states that are stable or nearly so in a larger supercell, of 128 atoms whose images lie 15.2 Å apart, and corrected them likewise. That changed their energies by −0.26 eV at +4, −0.11 eV at +3, −0.07 eV at +2, −0.03 eV at +1 and −0.07 eV at 0. HSE06 wasn't run in that cell, and its energies at those charges are given the same changes. A still larger cell might move a level by up to as much again, either way. Any other charge takes the change of the nearest one that was repeated.", "As the Fermi level rises through the gap, the defect's charge goes from +4 to +3, then +2, then +1, then 0. (+4/+3) lies 0.06 eV above the valence-band top and 3.32 eV below the conduction-band bottom. (+3/+2) lies 0.49 eV above the valence-band top and 2.89 eV below the conduction-band bottom. (+2/+1) lies 1.96 eV above the valence-band top and 1.41 eV below the conduction-band bottom. (+1/0) isn't settled: at a charge of 0, a further electron may well be held like the one before it, but this method can't show by how much. It isn't known whether the defect can turn negative.", "Counting from the valence-band top, the study from r²SCAN's energies, in the same gap, has (+4/+3) at 0.36 eV; (+3/+2) at 0.65 eV; (+2/+1) at 1.78 eV; (+1/0) at 3.25 eV.", "At a charge of +4, it has 4 S at 2.25 Å. At a charge of +3, with one unpaired electron and 81% of the atoms' spin on one Ti, it has 4 S at 2.32 Å. At a charge of +2, with two unpaired electrons and 77% of the atoms' spin on one Ti, it has 6 S at 2.59 to 2.65 Å and 4 Zn at 2.62 to 2.67 Å. At a charge of +1, with three unpaired electrons and 67% of the atoms' spin on one Ti, it has 4 Zn at 2.58 Å and 6 S at 2.67 Å.", "The defect's own relaxation in HSE06 gained 0.01 eV at +4, 0.01 eV at +3, 0.02 eV at +2, 0.02 eV at +1, 0.02 eV at 0, 0.02 eV at −1, 0.04 eV at −2, 0.04 eV at −3 and 1.47 eV at −4.", "At a charge of +1 the defect can capture a hole from the valence-band top, which frees 1.96 eV. The atoms then move, by 1.4 amu^½ Å in mass-weighted distance, and give 0.31 eV to phonons, so the emission peaks at 1.65 eV. Of that relaxation, 0.15 eV is the correction for the cell's size, mostly for the ions' polarisation beyond it. The motion and its forces are only those within the cell. By the forces that set off that motion, the phonons' mean energy is 35 meV, and so the Huang–Rhys factor is 8.9. That makes the band 0.25 eV wide at half its height in the cold, and 0.32 eV at 300 K. The two states' parabolas cross 2.2 eV up, which is the classical barrier to capture without light. Any error in HSE06's gap passes into these energies. Stiff modes rule the phonons' mean energy, so the Huang–Rhys factor is a lower bound. This isn't the light of a transition within Ti's own d or f shells, which wasn't calculated. This hybrid's light, as it's calculated here, wasn't checked against measurement.", "Where Ti has a partly filled d or f shell, its levels are less sure, since its starting structures and spins come from semilocal functionals, and a hybrid too can misplace such a shell. That near the valence-band top, and at so high a charge, (+4/+3) may not lie in the gap at all, given the error of the correction for the cell's size.", "These further numbers aren't settled. By HSE06's own states, at +4, +3, +2, +1, 0, −1, −2, −3 and −4, (+1/0) lies 0.00 eV inside the conduction band.", "HSE06 often makes so wide a gap too narrow, by a few tenths of an eV or, in the widest, by over 2 eV, so levels may lie further from one edge or both than is given, and one just inside the true gap may be missed."], "on DD-RSH-CAM": ["Our DFT code then relaxed the perfect cell and eleven of the defect's structures in DD-RSH-CAM, on the same lattice. The perfect cell's atoms hardly moved. The valence-band top is the perfect cell's highest level, moved by DD-RSH-CAM's step from its k-point to the true top, and the gap of 4.1 eV is DD-RSH-CAM's by our DFT code. DD-RSH-CAM's share of exact exchange falls from 100% at short range to 18% at long range, which is the inverse of the crystal's electronic permittivity, and is half way between at 0.4 Å.", "At each structure's end our DFT code searched for a lower electronic state, with the net spin free. The atoms were held in that search, so it can miss a state that is lower only once they have moved. At a charge of −4 the state that counts is that search's, with two unpaired electrons, and lies 0.78 eV below the state with no net spin from which the search began, which is part of its gain on relaxing.", "With r²SCAN, VASP also relaxed the states that are stable or nearly so in a larger supercell, of 128 atoms whose images lie 15.2 Å apart, and corrected them likewise. That changed their energies by −0.26 eV at +4, −0.11 eV at +3, −0.07 eV at +2, −0.03 eV at +1 and −0.07 eV at 0. DD-RSH-CAM wasn't run in that cell, and its energies at those charges are given the same changes. A still larger cell might move a level by up to as much again, either way. Any other charge takes the change of the nearest one that was repeated.", "As the Fermi level rises through the gap, the defect's charge goes from +4 to +3, then +2, then +1, then 0. (+4/+3) lies 0.13 eV above the valence-band top and 3.97 eV below the conduction-band bottom. (+3/+2) lies 0.69 eV above the valence-band top and 3.40 eV below the conduction-band bottom. (+2/+1) lies 2.60 eV above the valence-band top and 1.50 eV below the conduction-band bottom. (+1/0) lies 3.94 eV above the valence-band top and 0.16 eV below the conduction-band bottom. No negative state was found to be stable in the gap.", "Counting from the valence-band top, the study from r²SCAN's energies, in HSE06's gap of 3.4 eV, has (+4/+3) at 0.36 eV; (+3/+2) at 0.65 eV; (+2/+1) at 1.78 eV; (+1/0) at 3.25 eV. That puts (+4/+3) 3.02 eV, (+3/+2) 2.73 eV, (+2/+1) 1.59 eV and (+1/0) 0.13 eV below HSE06's conduction-band bottom.", "At a charge of +4, it has 4 S at 2.24 Å. At a charge of +3, with one unpaired electron and 84% of the atoms' spin on one Ti, it has 4 S at 2.31 Å. At a charge of +2, with two unpaired electrons and 80% of the atoms' spin on one Ti, it has 6 S at 2.60 to 2.64 Å and 4 Zn at 2.63 to 2.67 Å. At a charge of +1, with three unpaired electrons and 69% of the atoms' spin on one Ti, it has 4 Zn at 2.59 Å and 6 S at 2.66 Å. At a charge of 0, with two unpaired electrons and 82% of the atoms' spin on one Ti, it has 4 S at 2.45 to 2.49 Å and 1 Zn at 2.53 Å, and one Zn atom has moved 2.6 Å away from it.", "The defect's own relaxation in DD-RSH-CAM gained 0.03 eV at +4, 0.02 eV at +3, 0.04 eV at +2, 0.03 eV at +1, 0.03 eV at 0, 0.08 eV at −1, 0.24 eV at −2, 0.10 eV at −3 and 2.24 eV at −4.", "At a charge of +1 the defect can capture a hole from the valence-band top, which frees 2.60 eV. The atoms then move, by 1.4 amu^½ Å in mass-weighted distance, and give 0.33 eV to phonons, so the emission peaks at 2.27 eV. Of that relaxation, 0.15 eV is the correction for the cell's size, mostly for the ions' polarisation beyond it. The motion and its forces are only those within the cell. By the forces that set off that motion, the phonons' mean energy is 36 meV, and so the Huang–Rhys factor is 9.2. That makes the band 0.26 eV wide at half its height in the cold, and 0.33 eV at 300 K. The two states' parabolas cross 3.9 eV up, which is the classical barrier to capture without light. Any error in DD-RSH-CAM's gap passes into these energies. Stiff modes rule the phonons' mean energy, so the Huang–Rhys factor is a lower bound. This isn't the light of a transition within Ti's own d or f shells, which wasn't calculated. This hybrid's light, as it's calculated here, wasn't checked against measurement.", "Where Ti has a partly filled d or f shell, its levels are less sure, since its starting structures and spins come from semilocal functionals, and a hybrid too can misplace such a shell. That near the valence-band top, and at so high a charge, (+4/+3) may not lie in the gap at all, given the error of the correction for the cell's size.", "At a charge of 0 it has in effect taken one Zn's site in the first supercell, so the atom without a site is the host's."]}, "run_times": ["HSE06 single point, with a search for lower states, in our DFT code, 2 runs (54 to 55 atoms): 101 to 834 s each on 8 vCPUs (AMD EPYC, Intel Xeon).", "HSE06 relaxation, with a search for lower states, in our DFT code, 11 runs (54 to 55 atoms): 49 to 1,160 s each on 8 vCPUs (AMD EPYC, Intel Xeon).", "HSE06 band edges of the host in our DFT code (2 atoms): 5 s on 16 vCPUs (AMD EPYC).", "DD-RSH-CAM single point, with a search for lower states, in our DFT code, 2 runs (54 to 55 atoms): 145 to 1,225 s each on 8 vCPUs (AMD EPYC, Intel Xeon).", "DD-RSH-CAM relaxation, with a search for lower states, in our DFT code, 13 runs (54 to 55 atoms): 76 to 4,408 s each on 8 vCPUs (AMD EPYC, Intel Xeon).", "DD-RSH-CAM band edges of the host in our DFT code (2 atoms): 6 s on 16 vCPUs (AMD EPYC).", "HSE06 single point of a reference in our DFT code (2 atoms): 21 s on 8 vCPUs (AMD EPYC).", "r²SCAN single point, with a search for lower states, in our DFT code, 6 runs (54 to 55 atoms): 62 to 170 s each on 8 vCPUs (AMD EPYC, Intel Xeon).", "r²SCAN single point of a reference in our DFT code (2 atoms): 5 s on 8 vCPUs (AMD EPYC).", "G₀W₀ of the host in our DFT code (2 atoms): 7 s on 16 vCPUs (AMD EPYC).", "G₀W₀ of a doped supercell in our DFT code (55 atoms): 52 s on 16 vCPUs (Intel Xeon)."]}